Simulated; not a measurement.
{"material": "amorphous Y₀.₆P₀.₄O₁.₉ on GaN", "family": "amorphous insulators on GaN and silicon carbide", "design": {"channel": "GaN", "host": "Y", "guest": "P", "share": 0.4, "nitrogen": 0}, "what": "one cell of amorphous Y₀.₆P₀.₄O₁.₉", "formula": "Y22O68P14", "method": "Quenched from the melt with the learned potential PET-MAD, which also gave the vibrations, and relaxed with its cell in r²SCAN (our DFT code). The gap with vibrations is from one snapshot, so its difference from the gap at rest is noisy. A gap is at Γ. It passes over one filled level for every 20 anions, and up to as many empty ones that are spread over fewer than ten atoms. The optical permittivity is from r²SCAN in VASP.", "check_against_measurements": {"summary": "Barriers for holes were compared with 18 photoemission values from three groups, mostly of simple oxides on GaN. A change of insulator within one group's values was 0.63 eV off, against 1.03 eV for predicting no change, but among the metal oxides alone it was hardly better than predicting no change. Barriers for electrons failed the same check (1.6 eV off, no better than no change), and oxynitrides, the interface's own dipole and the other properties are unchecked.", "properties": {"barrier for holes": {"bar": "missed, with an error in a change of 0.63 eV, where 0.5 was allowed and predicting no change gives 1.03", "least_change_taken_as_resolved": "0.65 eV"}}, "failed": {"barrier for electrons": "an error in a change of 1.63 eV, against a bar of 0.50 and 1.60 for predicting no change"}}, "known_limit": "Against 12 measured cases on GaN and SiC, ten of this method's conduction edges were within about 0.8 eV, as often high as low. MgO's was about 3 eV too low, and that of an oxide of Al and Ti 1.5 eV too high. So a change in the barrier for electrons between insulators was no better than predicting none.", "caveats": ["By our own rule, a cell is partly crystallised if its cations' strongest Bragg peak is over half a perfect crystal's. Glassy ones have 0.15 to 0.4 of it, and some lie between.", "The hybrid's gaps of these glasses can miss those of real films by about 2 eV either way. Silica's is 9.9 eV against a measured 8.9 (Afanas'ev and Stesmans, 2000), and MgO's barriers on GaN are 2.3 eV for holes and 0.1 for electrons, against a measured 1.2 and 2.8 (Supardan and colleagues, 2019)."], "quench_ps": 13.8, "partly_crystallised": false, "density_g_cm3": 3.925, "optical_permittivity_zz": 3.038, "gap_ev": {"r2scan": 5.3, "hse06": 6.389, "dielectric_dependent_pbe0": 7.884, "dielectric_dependent_pbe0_with_vibrations": 7.545}, "cations": {"P": {"anions_around": 4.0, "median_bond_angstrom": 1.544}, "Y": {"anions_around": 6.818, "median_bond_angstrom": 2.336}}, "largest_force_left_ev_angstrom": 0.015, "structure_from_learned_potential": {"lattice_angstrom": [[11.387, 0.0, 0.0], [0.0, 11.387, 0.0], [0.0, 0.0, 11.387]], "sites_fractional": [["O", 0.2869, 0.2784, 0.568], ["P", 0.7573, 0.1599, 0.273], ["Y", 0.077, 0.3791, 0.102], ["P", 0.0931, 0.8462, 0.2087], ["O", 0.3545, 0.2563, 0.9855], ["O", 0.1729, 0.925, 0.6027], ["O", 0.9317, 0.4857, 0.2048], ["P", 0.8101, 0.9666, 0.5492], ["P", 0.0456, 0.3986, 0.5749], ["Y", 0.3373, 0.8992, 0.7146], ["O", 0.7517, 0.8473, 0.1102], ["O", 0.8077, 0.04, 0.2288], ["Y", 0.7472, 0.5366, 0.4909], ["Y", 0.0051, 0.0898, 0.3139], ["O", 0.3862, 0.5258, 0.8141], ["O", 0.457, 0.3188, 0.1766], ["O", 0.369, 0.9664, 0.3679], ["O", 0.7453, 0.5518, 0.0983], ["Y", 0.5736, 0.7765, 0.6021], ["O", 0.1387, 0.1405, 0.4292], ["Y", 0.2635, 0.8088, 0.4394], ["P", 0.7983, 0.6463, 0.7761], ["O", 0.3868, 0.6998, 0.3195], ["O", 0.0094, 0.2722, 0.6032], ["O", 0.2471, 0.8954, 0.8965], ["Y", 0.932, 0.4165, 0.8039], ["O", 0.5815, 0.5778, 0.8893], ["Y", 0.2728, 0.6021, 0.1138], ["O", 0.0828, 0.241, 0.2266], ["Y", 0.8221, 0.0997, 0.7836], ["O", 0.7726, 0.5195, 0.8149], ["O", 0.7751, 0.7337, 0.8768], ["Y", 0.9104, 0.8452, 0.991], ["O", 0.6717, 0.403, 0.6151], ["O", 0.421, 0.671, 0.9898], ["O", 0.573, 0.9286, 0.7214], ["O", 0.4967, 0.2168, 0.5301], ["P", 0.0979, 0.1679, 0.8765], ["O", 0.934, 0.4741, 0.5488], ["O", 0.2066, 0.737, 0.757], ["O", 0.1807, 0.4771, 0.24], ["O", 0.9314, 0.4797, 0.9931], ["Y", 0.224, 0.2866, 0.3438], ["O", 0.0553, 0.2951, 0.905], ["O", 0.2937, 0.12, 0.2181], ["O", 0.1212, 0.1064, 0.9911], ["P", 0.8818, 0.5524, 0.0975], ["O", 0.7125, 0.8839, 0.5], ["O", 0.504, 0.1273, 0.0685], ["P", 0.3985, 0.2185, 0.6198], ["O", 0.1091, 0.7031, 0.4876], ["O", 0.2188, 0.4606, 0.9996], ["Y", 0.6243, 0.3859, 0.7983], ["O", 0.7953, 0.2852, 0.806], ["O", 0.8994, 0.9761, 0.4501], ["O", 0.437, 0.2861, 0.7326], ["O", 0.3549, 0.0906, 0.6421], ["O", 0.4291, 0.0162, 0.8546], ["O", 0.567, 0.33, 0.9915], ["P", 0.3128, 0.9931, 0.253], ["O", 0.0832, 0.8891, 0.0854], ["O", 0.0418, 0.8311, 0.8497], ["O", 0.1045, 0.4433, 0.6909], ["O", 0.7376, 0.2312, 0.1589], ["O", 0.871, 0.9161, 0.6597], ["Y", 0.2688, 0.3793, 0.8361], ["Y", 0.7884, 0.8259, 0.3088], ["Y", 0.691, 0.0347, 0.0591], ["Y", 0.0413, 0.7852, 0.6473], ["O", 0.2141, 0.1842, 0.8074], ["O", 0.1739, 0.9396, 0.2821], ["P", 0.4705, 0.2588, 0.0561], ["Y", 0.038, 0.5786, 0.3611], ["O", 0.1196, 0.4147, 0.4627], ["P", 0.5578, 0.9811, 0.8437], ["O", 0.9778, 0.8663, 0.2721], ["P", 0.168, 0.7866, 0.878], ["O", 0.6375, 0.0887, 0.8586], ["O", 0.1477, 0.726, 0.2346], ["O", 0.0183, 0.1063, 0.7872], ["P", 0.5181, 0.6719, 0.3092], ["O", 0.5926, 0.7695, 0.2499], ["O", 0.1721, 0.6997, 0.9771], ["Y", 0.6776, 0.2544, 0.496], ["O", 0.6893, 0.4041, 0.369], ["O", 0.3978, 0.8064, 0.5625], ["O", 0.9265, 0.6771, 0.096], ["O", 0.7599, 0.0872, 0.5879], ["O", 0.6416, 0.141, 0.3354], ["O", 0.4649, 0.7303, 0.7784], ["Y", 0.312, 0.0549, 0.0042], ["O", 0.3486, 0.9224, 0.146], ["O", 0.7235, 0.6679, 0.6638], ["O", 0.8525, 0.6608, 0.379], ["Y", 0.6352, 0.4061, 0.1915], ["Y", 0.6271, 0.7173, 0.0418], ["P", 0.4576, 0.6272, 0.8646], ["O", 0.9284, 0.6431, 0.7412], ["O", 0.8425, 0.0172, 0.9524], ["O", 0.577, 0.6495, 0.4319], ["O", 0.8491, 0.2109, 0.3576], ["O", 0.5876, 0.8974, 0.9471], ["O", 0.5259, 0.5682, 0.2208], ["Y", 0.154, 0.122, 0.6126]]}, "structure_after_r2scan": {"lattice_angstrom": [[11.636, -0.055, -0.155], [-0.055, 11.171, 0.036], [-0.155, 0.036, 11.319]], "sites_fractional": [["O", 0.292, 0.2779, 0.5525], ["P", 0.7523, 0.1571, 0.2808], ["Y", 0.0762, 0.372, 0.0951], ["P", 0.0956, 0.8547, 0.2071], ["O", 0.3678, 0.2613, 0.9774], ["O", 0.1738, 0.9182, 0.5984], ["O", 0.9274, 0.4703, 0.2009], ["P", 0.8128, 0.9598, 0.5523], ["P", 0.0363, 0.3924, 0.5797], ["Y", 0.3366, 0.8922, 0.7132], ["O", 0.7579, 0.8414, 0.1103], ["O", 0.7964, 0.0323, 0.2404], ["Y", 0.7469, 0.5393, 0.495], ["Y", 0.9972, 0.0896, 0.3173], ["O", 0.3871, 0.5269, 0.8128], ["O", 0.4725, 0.3272, 0.1684], ["O", 0.3616, 0.9673, 0.3741], ["O", 0.7531, 0.5524, 0.0899], ["Y", 0.57, 0.7782, 0.5967], ["O", 0.1296, 0.14, 0.4327], ["Y", 0.2622, 0.8011, 0.4343], ["P", 0.7953, 0.6489, 0.7763], ["O", 0.3935, 0.6937, 0.3081], ["O", 0.0147, 0.2605, 0.6081], ["O", 0.2432, 0.9006, 0.8924], ["Y", 0.9262, 0.4202, 0.7959], ["O", 0.5798, 0.5814, 0.8894], ["Y", 0.2744, 0.6002, 0.1142], ["O", 0.0735, 0.2388, 0.2271], ["Y", 0.8254, 0.0981, 0.7861], ["O", 0.7685, 0.5204, 0.8175], ["O", 0.7792, 0.7365, 0.8779], ["Y", 0.9121, 0.8436, 0.993], ["O", 0.6587, 0.4097, 0.6129], ["O", 0.4218, 0.6701, 0.9911], ["O", 0.574, 0.9306, 0.717], ["O", 0.5, 0.208, 0.539], ["P", 0.0971, 0.1677, 0.8771], ["O", 0.9169, 0.4545, 0.5763], ["O", 0.2026, 0.7333, 0.7592], ["O", 0.1753, 0.4783, 0.2383], ["O", 0.9363, 0.4848, 0.9878], ["Y", 0.2114, 0.2917, 0.351], ["O", 0.0445, 0.2928, 0.899], ["O", 0.297, 0.1394, 0.2349], ["O", 0.1322, 0.1182, 0.997], ["P", 0.8864, 0.5489, 0.0956], ["O", 0.7143, 0.8798, 0.4996], ["O", 0.5082, 0.1263, 0.0682], ["P", 0.3971, 0.2179, 0.617], ["O", 0.1082, 0.6977, 0.4847], ["O", 0.2197, 0.4548, 0.9998], ["Y", 0.6219, 0.3871, 0.796], ["O", 0.792, 0.2845, 0.7946], ["O", 0.9024, 0.9636, 0.4558], ["O", 0.4293, 0.2911, 0.7294], ["O", 0.3491, 0.0901, 0.6445], ["O", 0.4341, 0.0112, 0.8528], ["O", 0.5799, 0.3266, 0.9861], ["P", 0.308, 0.0073, 0.2597], ["O", 0.085, 0.8921, 0.0811], ["O", 0.0406, 0.8258, 0.8503], ["O", 0.1041, 0.4426, 0.6901], ["O", 0.7394, 0.2265, 0.1623], ["O", 0.8709, 0.909, 0.6657], ["Y", 0.2674, 0.3834, 0.8324], ["Y", 0.7922, 0.8265, 0.3093], ["Y", 0.6943, 0.0334, 0.0601], ["Y", 0.0419, 0.7804, 0.6428], ["O", 0.2085, 0.1883, 0.8065], ["O", 0.1699, 0.9541, 0.2803], ["P", 0.4818, 0.2613, 0.0507], ["Y", 0.0353, 0.585, 0.3457], ["O", 0.0931, 0.4178, 0.4607], ["P", 0.5606, 0.98, 0.8411], ["O", 0.9806, 0.8696, 0.2662], ["P", 0.1658, 0.7875, 0.8785], ["O", 0.6405, 0.0892, 0.8575], ["O", 0.1542, 0.7353, 0.2386], ["O", 0.0205, 0.0925, 0.7942], ["P", 0.5245, 0.6789, 0.303], ["O", 0.5917, 0.7865, 0.2514], ["O", 0.1757, 0.7015, 0.9808], ["Y", 0.6756, 0.2537, 0.5028], ["O", 0.6939, 0.4043, 0.3722], ["O", 0.3939, 0.7972, 0.5604], ["O", 0.9369, 0.6738, 0.1092], ["O", 0.767, 0.084, 0.5872], ["O", 0.6376, 0.1451, 0.3388], ["O", 0.4619, 0.7349, 0.7795], ["Y", 0.3187, 0.0606, 0.9971], ["O", 0.3404, 0.9393, 0.1502], ["O", 0.7172, 0.6722, 0.6658], ["O", 0.8563, 0.6574, 0.3807], ["Y", 0.6475, 0.4077, 0.1914], ["Y", 0.6291, 0.7139, 0.0451], ["P", 0.4572, 0.6294, 0.8659], ["O", 0.9205, 0.643, 0.7372], ["O", 0.8451, 0.0202, 0.9604], ["O", 0.5805, 0.6529, 0.4278], ["O", 0.8448, 0.2069, 0.3662], ["O", 0.5927, 0.8941, 0.9449], ["O", 0.5464, 0.579, 0.2112], ["Y", 0.155, 0.1153, 0.6139]]}, "run_times": ["r²SCAN and HSE06 on the channel's crystal in our DFT code (4 atoms): 11 s on 16 vCPUs (Intel Xeon).", "melt, quench and vibrations of the glass with PET-MAD, 6 runs (104 atoms): 1,890 to 2,633 s each on 4 vCPUs (AMD EPYC).", "r²SCAN relaxation of the glass in our DFT code, 6 runs (104 atoms): 141 to 347 s each on 16 vCPUs (AMD EPYC, Intel Xeon).", "levels of the glass in our DFT code, once with HSE06 and twice with dielectric-dependent PBE0, 6 runs (104 atoms): 183 to 404 s each on 16 vCPUs (AMD EPYC, Intel Xeon).", "melt and quench of the insulator on the channel with PET-MAD, 10 runs (287 atoms): 1,027 to 2,068 s each on 16 vCPUs (AMD EPYC).", "r²SCAN relaxation of the stack in our DFT code, 10 runs (377 atoms): 398 to 692 s each on 16 vCPUs (AMD EPYC, Intel Xeon)."]}